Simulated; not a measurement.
{"formula": "BePH3", "space_group": "C2", "property": "relaxed structure and formation energy", "method": {"name": "r²SCAN+rVV10", "program": "dft", "known_error": "On layered crystals in our tests, it missed measured formation enthalpies by 0.08 eV per atom and volumes by 1.9% on average. Its competing phases and elements may have used any of our builds. Put on one zero, their energies agreed within 0.13 meV per atom in nine of ten, but about one magnetic run in fifty ended in another state."}, "notes": ["A learned potential took the relaxation's first steps, and DFT finished it. No distortion of lower symmetry was looked for, except any that an order of spins or orbitals brings, so the crystal may be unstable against one.", "The hull is built from a list of measured and predicted phases of these elements, in the same method. Most of those were relaxed by a learned potential and then loosely by DFT, which in a few left the potential's cell as it was.", "The formation energy leaves out zero-point energy, which matters with so much hydrogen.", "A label such as H1 counts that element's sites, in the structure's order.", "The formation energy is relative to hcp Be, black P (measured enthalpies usually start from red P or else from white P, which lies higher) and H₂ molecules.", "Our list of phases has no other structure of this formula, so none was compared.", "The gap in r²SCAN+rVV10 is typically 20 to 30% too narrow, by our tests."], "structure": {"cell": {"a": 8.772, "b": 6.863, "c": 4.462, "beta": 106.15}, "sites": [["Be", "4c", 0.1135, 0, 0.4931], ["P", "4c", 0.2393, 0.2733, 0.6142], ["H", "4c", 0.0384, 0.9885, 0.748], ["H", "4c", 0.1368, 0.3812, 0.7477], ["H", "4c", 0.1602, 0.7106, 0.0949]], "relaxed_in": "r²SCAN+rVV10", "before_relaxation": {"source": "a calculated one from the Alexandria database", "space_group": "P1", "cell": {"a": 4.685, "b": 5.569, "c": 5.569, "alpha": 74.94, "beta": 84.99, "gamma": 82.34}, "sites": [["Be", "1a", 0, 0, 0], ["Be", "1a", 0.0059, 0.2266, 0.2269], ["P", "1a", 0.1105, 0.1615, 0.61], ["P", "1a", 0.8965, 0.6222, 0.0585], ["H", "1a", 0.2174, 0.3889, 0.6104], ["H", "1a", 0.234, 0.0738, 0.1154], ["H", "1a", 0.3893, 0.0253, 0.6], ["H", "1a", 0.6145, 0.6476, 0.174], ["H", "1a", 0.7718, 0.1235, 0.1407], ["H", "1a", 0.7973, 0.626, 0.823]]}}, "values": {"formation_energy_eV_per_atom": -0.1, "energy_above_hull_meV_per_atom": 51, "cohesive_energy_eV_per_atom": 2.99, "band_gap_eV": 3.35, "gap_is_direct": false, "least_direct_gap_eV": 4.05, "density_g_per_cm3": 1.11, "volume_Å3_per_atom": 12.9, "magnetic_order": "none", "dimensions_of_bonding": 2, "is_polar": true, "nearest_neighbours_Å": {"P–H": 1.42, "Be–H": 1.46}, "neighbours": {"Be": "2 H at 1.46 and 1.47 Å (93° apart), 1 Be at 2.01 Å and 2 P at 2.16 and 2.17 Å [BeH₂P₂, with angles of 93 to 124°]", "P": "2 H at 1.42 Å (95° apart) and 2 Be at 2.16 and 2.17 Å (Be–P–Be 150°)", "H1": "2 Be at 1.46 and 1.47 Å (87° apart)", "H2": "1 P at 1.42 Å", "H3": "1 P at 1.42 Å"}, "lowest_mixture_of_other_formulas": [{"formula": "H2", "space_group": "I4/mmm", "share_of_atoms": 0.4, "formation_energy_eV_per_atom": -0.004, "structure_is_from": "the Materials Project"}, {"formula": "BeH2", "space_group": "Ibam", "share_of_atoms": 0.3, "formation_energy_eV_per_atom": -0.096, "structure_is_from": "the Materials Project"}, {"formula": "BeP2", "space_group": "C2/c", "share_of_atoms": 0.3, "formation_energy_eV_per_atom": -0.401, "structure_is_from": "the Materials Project"}], "energy_above_that_mixture_meV_per_atom": 51}, "notes_on_the_results": {"notes": ["The crystal's relaxation began in space group P1 with 10 atoms in the primitive cell, and ended within 0.03 Å of the higher symmetry of space group C2.", "The strongest bonds, judged by their lengths, form layers, and the shortest contact between those is H–H at 2.50 Å.", "No moments survive from a start with parallel spins.", "The band gap is indirect, from a point near k = (0.97, 0, −0.2) to the zone-boundary point k = (0.5, 0.5, −0.5). The least direct gap lies at the zone-boundary point k = (1, 0, 0). Here k is in the reciprocal axes of the conventional cell."]}, "run_times": {"relaxation_and_ground_state": ["The learned potential PET-MAD, first guess at the structure, which DFT may not use (10 atoms): 14 s on 4 vCPUs (AMD EPYC).", "r²SCAN+rVV10 single point (10 atoms, 64 k-points, spin-polarised): 18 s on 4 vCPUs (Intel Xeon).", "r²SCAN+rVV10 relaxation, 3 runs (10 atoms): from 5 s (80 k-points, 2 steps) to 11 s (324 k-points, 2 steps) on 16 vCPUs (Intel Xeon), summing to 27 s.", "r²SCAN+rVV10 single point with band energies, 2 runs (10 atoms, 80 k-points): 4 s (bands at 73 k-points) and 9 s (bands at 245 k-points) on 16 vCPUs.", "r²SCAN+rVV10 single point with band energies (10 atoms, 80 k-points, bands at 15 k-points): 10 s on 4 vCPUs (Intel Xeon).", "Together these used 13 vCPU-minutes."]}}